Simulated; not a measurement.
{"step": "Al(CH3CH(CH2)CH3)(EtCp)* → Al(EtCp)* + CH3CH(CH2)CH3*", "abbreviations": {"CH3CH(CH2)CH3": "isobutyl, C4H9", "EtCp": "ethylcyclopentadienyl, C7H9"}, "face": "Ni₂Al₃(10-11)", "about": "Part of a network of reactions for the thermal atomic layer deposition of Ni2Al3 on itself. The slab was cut from the crystal at rev-vdW-DF2's lattice (a = 4.023, c = 4.895 Å), and is 8.5 Å thick, with its lowest 56% of atoms held and Al outermost. In rev-vdW-DF2 it had the lowest surface energy of 27 endings of 9 low-index faces that aren't polar, each in its smallest cell, at chemical potentials midway between those of the film's equilibria with its two neighbouring solids. In rev-vdW-DF2's tests of this slab with Cl, CO and an adatom, a finer k-mesh than the energies' moved an energy of adsorption by up to 0.01 eV (0.9%), a wider cell (where the site was the same) by 0.01 eV (0.9%), and more held layers by 0.04 eV (2.9%), where the percentages are of those energies' mean size.", "method": "Plane-wave PAW DFT in our DFT code. rev-vdW-DF2 made the structures and vibrations, from starts that learned potentials proposed, and r²SCAN+rVV10, optB88-vdW and RPBE are single points on those structures. optB88-vdW is close kin to rev-vdW-DF2, so their agreement shows little, and RPBE has no dispersion, so it binds large fragments too weakly. A star marks what is adsorbed. Each fragment is alone in its cell on a clean face, where a film that grows is crowded and rough. Energies are electronic, with no zero-point energy unless they say so. The slab is Al96Ni48, with its lowest 80 atoms held, in a cell of 1.93 nm² by 27.5 Å, with a dipole correction. Its k-mesh is 2×2 shifted for structures and 3×3 for energies, which are extrapolated from a Gaussian smearing of 0.2 eV. Each energy had a search for lower electronic states. rev-vdW-DF2's also tested for a magnet, and the other methods have spin only where it found one. Wavenumbers are with the slab held still, so by the reduced mass the stretch of a bond to one of its atoms is too low, by up to about half where that atom is much the lighter. Reactants and products are each at their lowest found, and apart, from runs that aren't among those timed here. Atoms count as bonded within 1.22 times the sum of their covalent radii plus 0.1 Å, and hollows of different stacking aren't told apart.", "search": "The learned potential PET-MAD began 18 scans and 40 guesses with the bonds half made, and refined the lowest, which it also tried at 24 other places. Another learned potential climbed from 32 copies of the lowest tops. DFT tried 4 of the lowest paths, and a lower one may exist. Moves between sites and conformers are taken to be faster than the step. One calculator jumped between all these structures, which is the likely cause of any warning on its trajectory's energy.", "known_errors": ["Against 15 barriers of small molecules on Ru, Rh, Ir and NiAl, derived from measurements (three are those of functionals that match molecular beams, one of them RPBE), the mean absolute error was 0.41 eV (46% of the mean size) in rev-vdW-DF2, 0.50 (55%) in r²SCAN+rVV10, 0.35 (39%) in optB88-vdW and 0.16 (18%) in RPBE. On average rev-vdW-DF2 put the 7 from the gas 0.56 eV (77%) too low, the 5 splittings on the surface 0.29 eV (31%) too low and the 3 recombinations 0.28 eV (22%) too high. In rev-vdW-DF2, 29 differences between them of over 0.2 eV (0.87 on average) were 58% off, and 86% had the right sign. So rev-vdW-DF2 missed our pass mark (0.2 eV and 25%, with differences under 50% off and 85% right in sign). RPBE met it. Trends between faces are barely tested. No measured case had a halogen, a precursor or a large ligand, or was on Mo or a silicide.", "In all 26 whole reactions that were checked against tabulated enthalpies (of metal halides, carbonyls and RuO₄), all four methods put the way from the gaseous precursor to the film too far uphill, by a mean 1.6 to 1.9 eV a molecule (47% to 57% of the mean size). Their spread doesn't show this error, and how it's shared among the steps is unknown.", "A random 162 steps were searched again on PET-MAD alone, about three times as hard and from another seed. In rev-vdW-DF2 its top was over 0.1 eV lower (about 14% of a typical barrier) in 24, and that much higher in 11. Only 10 of the lower ones were converged saddles that lead to the products, and those were at most 0.5 eV lower.", "As a test of the program alone, VASP made r²SCAN+rVV10 single points on the same structures for 1099 steps of smaller fragments without spin. Its barriers differed from our DFT code's by a mean 0.004 eV (0.6% of their mean size), and by at most 0.03."], "outcome": "The top is a saddle that was converged on DFT's forces, with a negative curvature along its mode. DFT relaxations from its two sides gave the structures before and after it. Those could stop at 0.05 eV/Å, so either may be a shelf and no true minimum. The Al–C distance is already 2.70 Å in the minimum before this saddle, which is past what counts as a bond. DFT also followed that first stretch, and its top lies 0.50 eV lower in rev-vdW-DF2, though that is no converged saddle.", "top_above_the_reactants_eV": {"rev-vdW-DF2": 0.58, "r²SCAN+rVV10": 0.51, "optB88-vdW": 0.62, "RPBE": 0.58, "range": "0.11 eV, 19% of their mean size (0.11 eV without RPBE)"}, "reaction_energy_eV": {"rev-vdW-DF2": -0.36, "r²SCAN+rVV10": -0.42, "optB88-vdW": -0.33, "RPBE": -0.89, "range": "0.56 eV, 112% of their mean size (0.09 eV without RPBE)", "signs": "agree"}, "rates": {"about": "By transition-state theory, at kT/h over the highest in free energy of the top and the two sides, with no tunnelling, diffusion or count of equivalent paths. Where two fragments meet, a constant is per site, and is to be multiplied by both coverages. The adsorbate's atoms vibrate harmonically on a rigid slab, with imaginary modes and those under 50 cm⁻¹ raised to that, which understates the entropy of what is loosely bound.", "°C": [200, 300, 400], "forward": {"rev-vdW-DF2_zero_point_change_to_the_top_eV": -0.02, "rev-vdW-DF2_prefactor_over_the_top_at_300_°C_per_s": "3.6e+12", "log10_rate_constant_per_s": {"rev-vdW-DF2": [6.6, 7.7, 8.4], "r²SCAN+rVV10": [7.3, 8.3, 8.9], "optB88-vdW": [6.2, 7.3, 8.1], "RPBE": [6.6, 7.7, 8.4], "range": [1.1, 1.0, 0.8], "range_without_RPBE": [1.1, 1.0, 0.8]}}, "backward": {"rev-vdW-DF2_zero_point_change_to_the_top_eV": -0.09, "rev-vdW-DF2_prefactor_over_the_top_at_300_°C_per_s": "2.4e+11", "log10_rate_constant_per_s": {"rev-vdW-DF2": [2.3, 3.9, 5.0], "r²SCAN+rVV10": [2.4, 4.0, 5.1], "optB88-vdW": [2.2, 3.8, 5.0], "RPBE": [-3.4, -0.8, 1.0], "range": [5.8, 4.8, 4.1], "range_without_RPBE": [0.2, 0.2, 0.1]}}}, "in_rev-vdW-DF2": {"apart": {"Al(CH3CH(CH2)CH3)(EtCp)*": "Al to 4 Al; C to 1 Al (×3)", "Al(EtCp)*": "Al to 4 Al", "CH3CH(CH2)CH3*": "C to 1 Al"}, "along_the_path": {"before": {"eV_against_the_top_on_the_structures_mesh": -0.5, "parting_Al1–C2_Å": 2.7, "bonded": "Al to 4 Al; C to 1 Al (×3)"}, "top": {"eV_against_the_top_on_the_structures_mesh": 0.0, "parting_Al1–C2_Å": 3.68, "bonded": "Al to 4 Al; C to 2 Al; C to 1 Al (×2)"}, "after": {"eV_against_the_top_on_the_structures_mesh": -0.6, "parting_Al1–C2_Å": 4.43, "bonded": "Al to 4 Al; C to 1 Al (×3)"}}, "at_the_top": {"bonds_to_the_slab_Å": {"Al1–Al(s)": [2.58, 2.61, 2.69, 2.83], "C2–Al(s)": [2.2, 2.38], "C23–Al(s)": [2.11], "C25–Al(s)": [2.21]}, "own_bonds_Å": {"C2–C5": 1.54, "C5–C7": 1.53, "C5–C11": 1.53, "C15–C19": 1.53, "C19–C22": 1.5, "C22–C23": 1.49, "Al1–C25": 2.38, "C23–C25": 1.54, "Al1–C27": 2.01, "C25–C27": 1.52, "C22–C29": 1.36, "C27–C29": 1.47}, "bader_charge_e": "not given, as its basins were doubtful", "work_function_eV": {"clean": 3.88, "with_it": 3.66}, "largest_move_of_a_slab_atom_Å": 0.51, "wavenumbers_cm-1": "138i 39 46 59 66 81 86 110 135 153 169 195 204 226 236 242 244 253 271 299 334 377 389 404 430 507 562 600 617 720 748 775 806 812 835 874 893 894 928 932 942 946 960 984 1014 1028 1036 1050 1115 1117 1156 1160 1174 1199 1217 1235 1280 1290 1296 1314 1343 1349 1353 1365 1407 1425 1433 1442 1445 1446 1451 1551 2743 2769 2821 2826 2871 2908 2924 2930 2950 2957 2964 2988 2988 2993 2994 2996 3020 3078", "structure_Å": "Al1 0.00 0.00 1.87; C2 -2.14 2.99 2.02; H3 -1.23 2.47 2.38; H4 -1.83 4.04 2.22; C5 -3.36 2.64 2.89; H6 -4.24 2.50 2.22; C7 -3.18 1.30 3.62; H8 -4.08 1.03 4.18; H9 -2.95 0.48 2.92; H10 -2.34 1.37 4.34; C11 -3.72 3.76 3.86; H12 -3.90 4.70 3.31; H13 -4.62 3.52 4.44; H14 -2.89 3.94 4.57; C15 1.58 -5.60 3.91; H16 1.98 -5.16 4.83; H17 1.26 -6.62 4.13; H18 2.41 -5.66 3.18; C19 0.42 -4.76 3.36; H20 0.08 -5.23 2.41; H21 -0.43 -4.80 4.05; C22 0.81 -3.33 3.12; C23 1.92 -2.93 2.21; H24 2.90 -3.30 2.58; C25 1.89 -1.39 2.27; H26 2.87 -0.89 2.35; C27 0.91 -1.00 3.36; H28 1.27 -0.34 4.16; C29 0.26 -2.26 3.75; H30 -0.55 -2.32 4.47; Al(s) -1.15 -1.46 0.04; Al(s) 1.00 1.71 0.06; Al(s) -1.80 1.45 0.23; Al(s) 1.62 -0.99 0.12; Al(s) -2.41 4.05 0.11; Al(s) 2.07 -3.76 0.27"}}, "notes": ["Whatever has over nine atoms other than H is in a wider cell than the rest. Each energy is taken against its own cell's clean slab."], "doubts": ["Some of these results are doubtful; see the notes after them."], "notes_on_the_results": {"doubts": ["Al(CH3CH(CH2)CH3)(EtCp)* has a ring that lies on the slab, and holds its Al by only one carbon, so it's well on the way to splitting."]}, "run_times": ["a search for a fragment's poses with the learned potential PET-MAD (174 atoms): 2,926 s on 16 vCPUs (Intel Xeon).", "a search for a step's saddles with the learned potential PET-MAD (174 atoms): 4,252 s on 16 vCPUs (Intel Xeon).", "rev-vdW-DF2 search for a saddle and its ends in our DFT code, with the learned potential PET-MAD choosing the steps, 3 runs (174 atoms): 673 to 4,938 s each on 16 vCPUs (AMD EPYC, Intel Xeon).", "rev-vdW-DF2 relaxation of a slab in our DFT code (144 atoms): 128 s on 16 vCPUs (Intel Xeon).", "rev-vdW-DF2 single point on a slab in our DFT code, with a search for lower electronic states, 2 runs (144 atoms): 99 to 707 s each on 16 vCPUs (AMD EPYC, Intel Xeon).", "r²SCAN+rVV10 single point on a slab in our DFT code, with a search for lower electronic states, 2 runs (144 to 174 atoms): 380 to 401 s each on 16 vCPUs (AMD EPYC, Intel Xeon).", "optB88-vdW single point on a slab in our DFT code, with a search for lower electronic states, 2 runs (144 to 174 atoms): 102 to 274 s each on 16 vCPUs (AMD EPYC, Intel Xeon).", "RPBE single point on a slab in our DFT code, with a search for lower electronic states, 2 runs (144 to 174 atoms): 76 to 89 s each on 16 vCPUs (AMD EPYC).", "searches for saddles and their ends with a learned potential, and not DFT (174 atoms): 40 s on one shared H100.", "a run of our DFT code that needed more memory (174 atoms): 392 s on 16 vCPUs (Intel Xeon).", "rev-vdW-DF2 single point on a slab in our DFT code, with a search for lower electronic states (174 atoms): 252 s on 32 vCPUs (AMD EPYC).", "rev-vdW-DF2 force constants of an adsorbate by finite differences in our DFT code, 5 runs (174 atoms): 1,380 to 4,727 s each on 16 vCPUs (AMD EPYC, Intel Xeon)."]}